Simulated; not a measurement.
{"formula": "SrGaGe3", "space_group": "P2_1/m", "property": "relaxed structure and formation energy", "method": {"name": "r²SCAN", "program": "dft", "known_error": "On alloys and other crystals with few anions or none in our tests, it missed measured formation enthalpies by 0.05 eV per atom and volumes by 1.5% on average. Its competing phases and elements may have used any of our builds. Put on one zero, their energies agreed within 0.13 meV per atom in nine of ten, but about one magnetic run in fifty ended in another state."}, "notes": ["A learned potential took the relaxation's first steps, and DFT finished it. No distortion of lower symmetry was looked for, except any that an order of spins or orbitals brings, so the crystal may be unstable against one.", "The hull is built from a list of measured and predicted phases of these elements, in the same method. Most of those were relaxed by a learned potential and then loosely by DFT, which in a few left the potential's cell as it was.", "The states at the Fermi level are averaged over about 0.1 eV.", "A label such as Ge1 counts that element's sites, in the structure's order.", "The formation energy is relative to fcc Sr (ferromagnetic in r²SCAN, unlike the real metal; the moments lower that metal by about 8 meV per Sr atom), α-Ga and diamond Ge.", "Our list of phases has no other structure of this formula, so none was compared."], "values": {"formation_energy_eV_per_atom": -0.287, "energy_above_hull_meV_per_atom": 103, "cohesive_energy_eV_per_atom": 3.54, "band_gap_eV": 0.0, "states_at_fermi_level_per_eV_per_atom": 0.3, "unenhanced_sommerfeld_coefficient_mJ_per_K2_per_mol_of_atoms": 0.71, "density_g_per_cm3": 5.2, "volume_Å3_per_atom": 23.95, "magnetic_order": "none", "dimensions_of_bonding": 3, "is_polar": false, "nearest_neighbours_Å": {"Ge–Ge": 2.46, "Ga–Ge": 2.51, "Sr–Ge": 3.19}, "neighbours": {"Sr": "10 Ge at 3.19 to 3.42 Å and 3 Ga (1 at 3.37, 1 at 3.47 and 1 at 3.79 Å) [1 more Ge at 3.87 Å]", "Ga": "4 Ge (2 at 2.51, 1 at 2.54 and 1 at 2.58 Å) and 3 Sr (1 at 3.37, 1 at 3.47 and 1 at 3.79 Å)", "Ge1": "2 Ge at 2.51 Å, 2 Ga at 2.54 and 2.58 Å and 2 Sr at 3.31 and 3.41 Å [1 more Sr at 3.87 Å]", "Ge2": "2 Ge at 2.46 and 2.51 Å, 1 Ga at 2.51 Å and 4 Sr at 3.19 to 3.42 Å"}, "lowest_mixture_of_other_formulas": [{"formula": "Sr3Ga4Ge6", "space_group": "C2/m", "share_of_atoms": 0.65, "formation_energy_eV_per_atom": -0.468, "structure_is_by_analogy": true}, {"formula": "Ge", "share_of_atoms": 0.2}, {"formula": "SrGe2", "space_group": "P-3m1", "share_of_atoms": 0.15, "formation_energy_eV_per_atom": -0.572, "structure_is_from": "the Materials Project"}], "energy_above_that_mixture_meV_per_atom": 103}, "structure": {"cell": {"a": 4.445, "b": 8.439, "c": 6.705, "beta": 107.75}, "sites": [["Sr", "2e", 0.0011, 0.25, 0.5001], ["Ga", "2e", 0.2969, 0.25, 0.0938], ["Ge", "2e", 0.7008, 0.25, 0.8949], ["Ge", "4f", 0.4473, 0.0021, 0.3091]], "relaxed_in": "r²SCAN", "before_relaxation": {"source": "a calculated one from the Alexandria database", "space_group": "P2_1/m", "cell": {"a": 4.481, "b": 8.626, "c": 6.714, "beta": 107.57}, "sites": [["Sr", "2e", 0.0009, 0.25, 0.4985], ["Ga", "2e", 0.2964, 0.25, 0.0928], ["Ge", "2e", 0.7014, 0.25, 0.894], ["Ge", "4f", 0.4488, 0.002, 0.3077]]}}, "notes_on_the_results": {"notes": ["No moments survive from a start with parallel spins."]}, "run_times": {"relaxation_and_ground_state": ["The learned potential PET-MAD, first guess at the structure, which DFT may not use (10 atoms): 11 s on 4 vCPUs (AMD EPYC).", "r²SCAN single point, 2 runs (10 atoms): 19 s (40 k-points, spin-polarised) and 40 s (144 k-points, light settings) on 4 vCPUs (Intel Xeon).", "r²SCAN single point, 2 runs (10 atoms): 11 s (352 k-points) and 14 s (144 k-points, spin-polarised, light settings) on 16 vCPUs.", "r²SCAN relaxation (10 atoms, 162 k-points, 6 steps): 13 s on 16 vCPUs (AMD EPYC).", "r²SCAN single point with band energies (10 atoms, 216 k-points, bands at 287 k-points): 14 s on 16 vCPUs (AMD EPYC).", "Together these used 19 vCPU-minutes."]}}